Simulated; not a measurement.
{"formula": "RbInI3", "space_group": "P-1", "property": "spin–orbit splittings at the band edges", "method": {"name": "r²SCAN with spin–orbit coupling", "program": "dft", "known_error": "In our tests on 11 semiconductors with no atom heavier than tellurium, r²SCAN's split-off energies were typically 5% under the measured ones (in Carrier and Wei, arXiv:cond-mat/0403409), while its gaps are usually too narrow, and its spin splittings have had only one test against measurement (Sakano et al., arXiv:1205.3005)."}, "notes": ["The bands, and so the gap, were made self-consistent with spin–orbit coupling, with no atom moved.", "The crystal has an inversion, which with time reversal keeps every level twofold, so no band's spins are split.", "Coordinates of k are in the reciprocal axes of the conventional cell.", "The remaining notes are on the crystal's structure and ground state.", "The gap of a halide in r²SCAN+rVV10 is typically 25 to 35% too narrow, by our tests.", "With spin–orbit coupling a gap in r²SCAN+rVV10 is usually too narrow, so it needn't be nearer the real one than the gap without."], "caution": "The crystal's structure or ground state is in some doubt; see the notes after the results.", "structure": {"cell": {"a": 7.399, "b": 8.289, "c": 9.186, "alpha": 104.46, "beta": 97.33, "gamma": 118.83}, "sites": [["Rb", "2i", 0.1332, 0.2751, 0.3189], ["In", "2i", 0.328, 0.4012, 0.8653], ["I", "2i", 0.0793, 0.8045, 0.1007], ["I", "2i", 0.3275, 0.6555, 0.7129], ["I", "2i", 0.3564, 0.1377, 0.6255]], "relaxed_in": "r²SCAN+rVV10", "starting_structure": "a guess, made by putting other elements into another crystal's structure, and relaxing or resizing it with learned potentials"}, "values": {"r²SCAN_gap_without_the_coupling_eV": 2.49, "r²SCAN_gap_with_the_coupling_eV": 2.38, "valence_top_at": "zone-boundary point k = (0, 0, 0.5)", "conduction_bottom_at": "zone-boundary point k = (0, 0, 0.5)", "valence_spin_splitting_meV": 0, "valence_spin_splitting_coefficient_α_eV_Å": 0, "conduction_spin_splitting_meV": 0, "conduction_spin_splitting_coefficient_α_eV_Å": 0}, "ground_state": {"method": "r²SCAN+rVV10", "program": "dft", "energy_above_hull_meV_per_atom": 0, "magnetic_order": "none"}, "notes_on_the_results": {"notes": ["Without the coupling, neither edge is a threefold level that lies clear of the other bands, so no split-off energy is given.", "The remaining notes are on the crystal's structure and ground state.", "Learned potentials relaxed some other structures of this formula and put them higher, and DFT didn't calculate them, so one may still be lower."]}, "run_times": {"this_property": ["r²SCAN single point (10 atoms, 3×3×3 k-mesh): 19 s on 4 vCPUs (Intel Xeon).", "r²SCAN single point (10 atoms, 100 k-points): 11 s on 16 vCPUs (Intel Xeon).", "r²SCAN single point with band energies, 2 runs (10 atoms, 3×3×3 k-mesh): 9 s (bands at 37 k-points) and 25 s (bands at 106 k-points) on 16 vCPUs (Intel Xeon).", "r²SCAN single point with band energies, 2 runs (10 atoms, 3×3×3 k-mesh, bands at 15 k-points): 24 to 25 s each on 4 vCPUs (Intel Xeon).", "r²SCAN+SOC single point with band energies (10 atoms, 3×3×3 k-mesh, with a search for the band edges over many further k-points): 28 s on 16 vCPUs (Intel Xeon).", "Together these used 24 vCPU-minutes."]}}